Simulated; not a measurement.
{"formula": "PbB5O7F3", "space_group": "Cmc2_1", "property": "refractive index and optical absorption", "method": {"name": "r²SCAN by independent particles, moved to HSE06's gap, without excitons, local fields, phonons or spin–orbit coupling", "program": "dft", "known_error": "In our tests on 54 crystals with direct gaps over 1.2 eV, it missed the refractive index measured below the gap by 3% on average, while Abbe numbers were about a quarter too high, and absorption near the edge was often only half the measured."}, "notes": ["If p, d or f levels of Pb form a band edge, spin–orbit coupling mixes them, which can brighten a weak or forbidden transition, though not one that parity forbids.", "The onsets share the error of HSE06's gap. In our tests on ten halides of Tl or Pb, HSE06 without spin–orbit coupling missed the measured gap by 0.3 eV on average, either way.", "In our tests on five halides of Tl or Pb, HSE06's gap with the coupling was 0.4 to 1.0 eV narrower than the measured one.", "Coordinates of k are in the reciprocal axes of the conventional cell.", "The remaining notes are on the crystal's structure and ground state.", "The gap in r²SCAN is typically 20 to 30% too narrow, by our tests.", "With spin–orbit coupling a gap in r²SCAN is usually too narrow, so it needn't be nearer the real one than the gap without."], "caution": "Some of these results are doubtful; see the notes after them.", "values": {"refractive_index_at_long_wavelengths": 1.62, "electronic_permittivity": 2.63, "refractive_index_at_589_nm": 1.64, "refractive_index_at_589_nm_by_polarisation": {"along a": 1.67, "along b": 1.58, "along c": 1.65}, "birefringence_at_long_wavelengths": 0.081, "birefringence_at_589_nm": 0.085, "abbe_number": 62, "onset_of_direct_absorption_at_1_per_μm_eV": 7.37, "onset_above_band_gap_eV": 0.19, "onset_of_direct_absorption_at_10_per_μm_eV": 7.39, "direct_absorption_at_589_nm_per_μm": 0, "efficiency_of_an_ideal_solar_cell_0.5_μm_thick_by_direct_absorption_percent": 0.0}, "structure": {"cell": {"a": 10.05, "b": 8.762, "c": 8.091}, "sites": [["Pb", "4a", 0, 0.232, 0], ["B", "4a", 0, 0.178, 0.3879], ["B", "8b", 0.1354, 0.3586, 0.5794], ["B", "8b", 0.2327, 0.2386, 0.3241], ["O", "4a", 0, 0.3136, 0.503], ["O", "8b", 0.1142, 0.1751, 0.2805], ["O", "8b", 0.1526, 0.2816, 0.7363], ["O", "8b", 0.2417, 0.3223, 0.4657], ["F", "4a", 0, 0.0471, 0.4931], ["F", "8b", 0.1327, 0.4819, 0.1036]], "relaxed_in": "r²SCAN", "starting_structure": "a measured one from the Crystallography Open Database"}, "ground_state": {"method": "r²SCAN", "program": "dft", "energy_above_hull_meV_per_atom": 0, "magnetic_order": "none"}, "notes_on_the_results": {"notes": ["Every transition is moved up by 0.94 eV, which makes the least direct gap 7.37 eV, as in HSE06. The band gap in HSE06 is 7.18 eV, and without phonons nothing is absorbed between the two.", "The transition across r²SCAN's least direct gap, at a point near k = (0.59, 0.32, 0), is weak: its Kane energy 2|p|²/m is 0.30 eV, as a mean over polarisations (0.00 along a, 0.54 along b and 0.36 along c). The first transition at that point whose mean Kane energy is 1 eV or more lies 0.70 eV higher. But absorption is strong just above that gap, so the transition across the least direct gap doesn't describe the edge.", "The polarisations' onsets lie close together: their spread, from where one reaches 1 per μm to where all do, is 0.03 eV.", "Up to 14 eV, the mean ε₂, smoothed, has peaks of 1.5 at 7.5 eV, 4.3 at 8.4 eV, 2.5 at 10.2 eV and 1.3 at 12.1 eV.", "Spin–orbit coupling, which is left out, narrows the least direct gap by 1.09 eV, and may move the onsets by as much."]}, "run_times": {"this_property": ["HSE06 single point with band energies (32 atoms, 3×3×3 k-mesh, bands at 8 k-points): 70 s on 16 vCPUs (AMD EPYC).", "r²SCAN single point with independent-particle optics, 2 runs (32 atoms, 60 k-points): 65 s (1 k-point for the optics, 59 empty bands) and 13 min (88 empty bands) on 4 vCPUs (AMD EPYC).", "Together these used 74 vCPU-minutes."]}}